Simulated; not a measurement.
{"formula": "Ca3Mo2O7", "space_group": "Cc", "property": "relaxed structure and formation energy", "method": {"name": "r²SCAN+U (U = 2.7 eV on Mo)", "program": "our DFT code", "known_error": "On oxides and halides with a U in our tests, it missed measured formation enthalpies by 0.03 eV per atom and volumes by 1% on average. Its competing phases and elements may have used any of our builds. Put on one zero, their energies agreed within 0.13 meV per atom in nine of ten, but about one magnetic run in fifty ended in another state."}, "notes": ["A learned potential took the relaxation's first steps, and DFT finished it. No distortion of lower symmetry was looked for, except any that an order of spins or orbitals brings, so the crystal may be unstable against one.", "The hull is built from a list of measured and predicted phases of these elements, in the same method. Most of those were relaxed by a learned potential and then loosely by DFT, which in a few left the potential's cell as it was.", "The energies of the metals with a U, and of O₂, F₂ and Cl₂, each have a shift that is fitted to measured formation enthalpies.", "A label such as Ca1 counts that element's sites, in the structure's order.", "The formation energy is relative to fcc Ca, Mo's fitted energy and O₂'s fitted energy.", "In r²SCAN+U, our DFT code puts Mo₂O₃, of which our lists have no measured sample, 0.2 eV per Mo below a mixture of Mo and MoO₂, with the metal at its fitted energy. VASP, whose U acts on other orbitals, puts it 0.1 eV above. So the energy of a reaction in which trivalent Mo changes its valence is unsure by a few tenths of an eV per Mo, which can bear on the energy above the hull. The U also works against Mo–Mo bonds, and removes the pairs of MoO₂'s measured structure.", "The gap in r²SCAN+U may be too narrow, but a U on Mo or W can also open a gap in a crystal that is really a metal.", "r²SCAN+U can choose the wrong magnetic order, or give one to a crystal that really has none.", "With a U, an order of the d orbitals can distort a crystal far more than it really does."], "caution": "Some of these results are doubtful; see the notes after them.", "values": {"formation_energy_eV_per_atom": -2.736, "energy_above_hull_meV_per_atom": 10, "band_gap_eV": 1.48, "gap_is_direct": false, "least_direct_gap_eV": 1.5, "density_g_per_cm3": 4.62, "volume_Å3_per_atom": 12.71, "magnetic_order": "antiferromagnetic", "kind_of_order_is_decided_in_this_method": true, "net_moment_μB_per_formula_unit": 0.0, "dimensions_of_bonding": 3, "is_polar": true, "nearest_neighbours_Å": {"Mo–O": 1.99, "Ca–O": 2.27}, "neighbours": {"Ca1": "8 O at 2.36 to 2.75 Å [1 more O at 3.22 Å]", "Ca2 and Ca3": "6 O at 2.27 to 2.57 Å", "Mo1 and Mo2": "6 O at 1.99 to 2.12 Å [MoO₆ octahedron]", "O1, O2, O5 and O6": "2 Mo at 2.00 to 2.12 Å and 3 Ca at 2.31 to 2.75 Å", "O3 and O4": "1 Mo at 1.99 Å and 3 Ca at 2.27 to 2.40 Å", "O7": "2 Mo at 2.01 and 2.02 Å (150° apart) and 2 Ca at 2.39 and 2.45 Å"}, "shortest_distances_of_other_pairs_Å": {"Ca–Mo": 3.06, "Ca–Ca": 3.64, "Mo–Mo": 3.89}, "lowest_mixture_of_other_formulas": [{"formula": "CaMoO3", "space_group": "P2_1/c", "share_of_atoms": 0.833, "formation_energy_eV_per_atom": -2.637, "structure_is_from": "the Materials Project"}, {"formula": "CaO", "space_group": "Fm-3m", "share_of_atoms": 0.167, "formation_energy_eV_per_atom": -3.293, "structure_is_from": "the Materials Project"}], "energy_above_that_mixture_meV_per_atom": 10}, "structure": {"cell": {"a": 19.339, "b": 5.528, "c": 5.706, "beta": 90.16}, "sites": [["Ca", "4a", 0, 0.2342, 0], ["Ca", "4a", 0.1889, 0.2415, 0.8916], ["Ca", "4a", 0.3114, 0.2576, 0.3885], ["Mo", "4a", 0.1005, 0.2522, 0.4461], ["Mo", "4a", 0.3992, 0.2481, 0.9427], ["O", "4a", 0.0812, 0.0447, 0.7514], ["O", "4a", 0.1186, 0.4552, 0.1451], ["O", "4a", 0.1999, 0.164, 0.4788], ["O", "4a", 0.3001, 0.3379, 0.9808], ["O", "4a", 0.38, 0.0535, 0.6549], ["O", "4a", 0.4205, 0.4451, 0.2356], ["O", "4a", 0.4997, 0.1581, 0.9169]], "relaxed_in": "r²SCAN+U (U = 2.7 eV on Mo)", "before_relaxation": {"source": "a calculated one from the Materials Project", "space_group": "Cmc2_1", "cell": {"a": 19.727, "b": 5.486, "c": 5.602}, "sites": [["Ca", "4a", 0, 0.2417, 0], ["Ca", "8b", 0.1899, 0.2389, 0.0971], ["Mo", "8b", 0.0998, 0.2523, 0.5488], ["O", "4a", 0, 0.3425, 0.5849], ["O", "8b", 0.0815, 0.0466, 0.2516], ["O", "8b", 0.117, 0.4542, 0.8434], ["O", "8b", 0.1999, 0.1738, 0.5189]]}}, "notes_on_the_results": {"notes": ["The crystal's relaxation began in space group Cmc2_1 with 24 atoms in the primitive cell, and didn't keep that symmetry.", "Through its 8 O, Ca1 shares faces with 2 Mo, edges with 4 Ca and 4 Mo, and corners with 6 Ca and 2 Mo. Through their 6 O, Ca2 and Ca3 each share a face with 1 Mo, edges with 1 Ca and 2 Mo, and corners with 10 Ca (Ca–O–Ca 105 to 159°) and 2 Mo. Through its 6 O, each Mo shares faces with 2 Ca, edges with 4 Ca, and corners with 3 Ca and 5 Mo (Mo–O–Mo 148 to 151°).", "Without a learned potential's first steps, DFT ends in a similar structure, which isn't clearly lower.", "Another structure of this formula, one from the Materials Project in space group Cmc2_1, lies 2 meV per atom above the crystal, which counts as a tie, and has nearly the same volume.", "Occupations of the d shells' natural orbitals, out of 1 for each spin, with U = 2.7 eV on Mo: Mo1, majority 0.98, 0.96, 0.37, 0.32, 0.31 and minority 0.33, 0.31, 0.25, 0.19, 0.17; Mo2, majority 0.98, 0.96, 0.37, 0.32, 0.31 and minority 0.34, 0.31, 0.24, 0.20, 0.18.", "The electrons with a U may settle in several states, and this is the lowest that a search found in this cell. The orbitals with a U have less symmetry than the starting structure, and the atoms were free to follow.", "The band gap is indirect, from the zone-boundary point k = (0.5, 0.5, −0.5) to the zone-boundary point k = (1, 0, 0). The least direct gap lies at the zone-boundary point k = (0.5, 0.5, −0.5). Here k is in the reciprocal axes of the conventional cell."]}, "run_times": {"relaxation_and_ground_state": ["The learned potential PET-MAD, first guess at the structure, which DFT may not use (24 atoms): 11 s on 4 vCPUs (AMD EPYC).", "Our DFT code, r²SCAN+U single point, 18 runs (24 atoms): from 21 s (32 k-points, light settings) to 3.6 min (189 k-points, spin-polarised) on 4 vCPUs, summing to 26 min.", "Our DFT code, r²SCAN+U single point, 36 runs (spin-polarised): from 12 s (24 atoms, 48 k-points, light settings) to 85 s (48 atoms, 50 k-points, light settings) on 16 vCPUs, summing to 19 min.", "Our DFT code, r²SCAN+U search for the lowest filling of the orbitals, 4 runs (24 atoms, 15 k-points, spin-polarised, light settings): 47 s to 39 min each on 4 vCPUs, summing to 78 min.", "Our DFT code, r²SCAN+U search for the lowest filling of the orbitals (24 atoms, 15 k-points, spin-polarised, light settings): 14 s on 16 vCPUs (Intel Xeon).", "Our DFT code, r²SCAN+U relaxation, 5 runs (24 atoms, spin-polarised): from 32 s (32 k-points, 2 steps) to 4.8 min (72 k-points, 6 steps) on 4 vCPUs, summing to 14 min.", "Our DFT code, r²SCAN+U relaxation, 3 runs (24 atoms, spin-polarised): from 43 s to 85 s (both of those: 147 k-points, 2 steps) on 16 vCPUs (AMD EPYC), summing to 3.0 min.", "Our DFT code, r²SCAN+U relaxation (24 atoms, 36 k-points, spin-polarised, 7 steps): 6 s on one H100 GPU.", "Our DFT code, r²SCAN+U single point with band energies, 2 runs (24 atoms, 147 k-points, spin-polarised): 55 s (bands at 23 k-points) and 1.8 min (bands at 129 k-points) on 16 vCPUs (AMD EPYC).", "Together these used 15 vCPU-hours and 6 s of an H100."]}}